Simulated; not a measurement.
{"formula": "LiBi2InO6", "space_group": "R3", "property": "spin–orbit splittings at the band edges", "method": {"name": "r²SCAN with spin–orbit coupling", "program": "dft", "known_error": "In our tests on 11 semiconductors with no atom heavier than tellurium, r²SCAN's split-off energies were typically 5% under the measured ones (in Carrier and Wei, arXiv:cond-mat/0403409), while its gaps are usually too narrow, and its spin splittings have had only one test against measurement (Sakano et al., arXiv:1205.3005)."}, "notes": ["The bands, and so the gap, were made self-consistent with spin–orbit coupling, with no atom moved.", "Coordinates of k are in the reciprocal axes of the conventional cell.", "The remaining notes are on the crystal's structure and ground state.", "The gap of an oxide of Zn, Cd, In or tetravalent Sn in r²SCAN is often half the real one."], "values": {"r²SCAN_gap_without_the_coupling_eV": 1.29, "r²SCAN_gap_with_the_coupling_eV": 1.25, "valence_top_at": "near k = (0.04, 0.29, 1.38)", "conduction_bottom_at": "near k = (0.52, −0.04, 0.48)", "valence_spin_splitting_meV": 7, "conduction_spin_splitting_meV": 12, "conduction_spin_splitting_coefficient_α_eV_Å": 0.14}, "structure": {"cell": {"a": 5.592, "c": 14.928}, "sites": [["Li", "3a", 0, 0, 0], ["Bi", "3a", 0, 0, 0.2285], ["Bi", "3a", 0, 0, 0.7184], ["In", "3a", 0, 0, 0.5114], ["O", "9b", 0.014, 0.6748, 0.7845], ["O", "9b", 0.0217, 0.2946, 0.6208]], "relaxed_in": "r²SCAN", "starting_structure": "a calculated one from the Alexandria database"}, "ground_state": {"method": "r²SCAN", "program": "dft", "energy_above_hull_meV_per_atom": 69, "magnetic_order": "none"}, "notes_on_the_results": {"notes": ["Without the coupling, neither edge is a threefold level that lies clear of the other bands, so no split-off energy is given.", "Spins at the valence edge: the band's two branches lie 7.4 meV apart. The edge is a valley away from the k-points at which time reversal makes them meet, so it has no linear coefficient.", "Spins at the conduction edge: the band's two branches lie 12 meV apart. The edge lies 0.047 Å⁻¹ from the zone-boundary point k = (0.5, 0, 0.5), where time reversal makes them meet, and 2.8 meV lower than the band there. Near that point they part by 2αk, with a linear coefficient α of 0.14 eV Å roughly along [2 3 1], 0.11 roughly along [3 −3 1], and next to nothing at right angles to both. The spins mix Rashba's pattern with Dresselhaus's. Their component along any one axis makes up at most 63% of their squared length, with each direction of k weighted by its splitting squared. The points that are equivalent to it, or nearly, have other axes, and over them all the share is 48%. Rashba's pattern makes up 35% of the spins' squared length, with the same weights."]}, "run_times": {"this_property": ["r²SCAN+SOC single point with band energies (10 atoms, 4×4×4 k-mesh, with a search for the band edges over many further k-points): 8 s on 16 vCPUs (AMD EPYC)."]}}